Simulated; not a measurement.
{"formula": "Sr4AgAu", "space_group": "P4/mmm", "property": "magnetic ground state among collinear orders", "method": {"name": "r²SCAN", "program": "dft", "known_error": "On metals with no moment on V to Ni or in an f shell in our tests, it told rightly whether a magnet has a net moment or is an antiferromagnet in 4 of 7, gave moments to 7 of 18 that have no magnetic order, and made weak magnets' moments several times too large. Its competing phases and elements may have used any of our builds. Put on one zero, their energies agreed within 0.13 meV per atom in nine of ten, but about one magnetic run in fifty ended in another state."}, "notes": ["The moments are spins alone, and a site's is that within a sphere whose radius is about 0.4 of its atom's shortest bond.", "The values with spin–orbit coupling rest on a further run, with no atom moved and the spins started along c. All the others leave it out.", "The polarisation is averaged over about 0.1 eV."], "caution": "Some of these results are doubtful; see the notes after them.", "structure": {"cell": {"a": 5.463, "c": 7.704}, "sites": [["Sr", "4i", 0, 0.5, 0.2565], ["Ag", "1a", 0, 0, 0], ["Au", "1d", 0.5, 0.5, 0.5]], "relaxed_in": "r²SCAN", "starting_structure": "a calculated one from the Alexandria database"}, "values": {"magnetic_order": "ferromagnetic", "kind_of_order_is_decided_in_this_method": false, "net_moment_μB_per_formula_unit": 0.14, "magnetisation_T": 0.007, "site_moments_μB": {"Ag": -0.04, "Au": 0.07}, "spin_polarisation_at_fermi_level_percent": 4, "with_spin_orbit": {"net_spin_moment_μB_per_formula_unit": 0.13}, "without_it_on_the_same_k_points": {"net_spin_moment_μB_per_formula_unit": 0.12}, "list_of_orders": [{"order": "parallel spins", "energy_meV_per_magnetic_atom": 0}, {"order": "no moments", "energy_meV_per_magnetic_atom": 10.9}]}, "ground_state": {"method": "r²SCAN", "program": "dft", "energy_above_hull_meV_per_atom": 84}, "notes_on_the_results": {"notes": ["By their coarse meshes of k-points, the list's energies can be several meV off.", "In a separate calculation of its elastic constants at 0 K, a strain lowered the structure's energy, so it came out mechanically unstable. These values are for it undistorted.", "The magnetic order is undecided, since no order with opposed spins was tried. The values are for parallel spins. DFT often gives a metal weak moments that the real one lacks, so this one's may not be real.", "This is the lowest state found from two collinear starts. The list's distances and energies, per Ag or Au atom, are from rougher runs with fewer k-points, on the structure relaxed from parallel spins. With the two compared states relaxed and with the full k-points, the best other state lies 12.0 meV per Ag or Au atom higher."]}}